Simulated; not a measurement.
{"formula": "CoNi14Pt", "space_group": "Amm2", "property": "orbital make-up of the electronic states", "method": {"name": "r²SCAN, with Löwdin's projections of the states", "program": "our DFT code", "known_error": "In our tests on 61 crystals, our DFT code and VASP agreed within 0.05 eV on a centre and 1 point on a share nine times in ten, but another choice of orbitals often changes a share by 10 to 60% of itself, and typically moves a centre by 0.1 eV, or by 0.3 for an early metal's d and 0.7 for a metal's p."}, "notes": ["Our DFT code projects the states on free atoms' orbitals, made orthogonal by Löwdin's method, and our own script averages over energy, so counts and shares are approximate.", "A shell's centre is the mean energy of the middle 80% of its filled states, over all its element's atoms, and its marks are the means around their 10% and 90% points. Its count includes its share of the bonds, so a formally empty shell has one too.", "Energies are from the Fermi level, and states are counted down to −12 eV. A shell may have gaps between its marks, so its centre is a mean and needn't be a level. Weight in a distant band can pull a mark far out, and the centre too.", "Densities of states are of both spins, and are converged to about 5%, except beside narrow peaks and in dips. Those at the Fermi level are averaged over about 0.1 eV, so beside a steep edge they take in its tail.", "The rest of the states lies in shells that aren't named, such as most elements' outer s, or in no orbital, as between the atoms. Most metals' empty p shells aren't projected on, so their neighbours' counts and shares take in part of that weight.", "These states are calculated without spin–orbit coupling, which would split Pt 5d.", "The remaining notes are on the crystal's structure and ground state.", "r²SCAN puts the magnetic metals Cr, Fe and Co too low in energy beside many of their compounds, so one that has been made can seem unstable, most of all where that element is among its competing phases.", "r²SCAN can give a metal moments that are too large, or that the real one lacks, and can choose the wrong order."], "values": {"filled_shells": {"Co 3d": {"electrons_per_atom": 7.7, "centre_eV": -2.95, "lower_mark_eV": -5.2, "upper_mark_eV": -0.8}, "Ni 3d": {"electrons_per_atom": 8.8, "centre_eV": -2.34, "lower_mark_eV": -4.4, "upper_mark_eV": -0.8}, "Pt 5d": {"electrons_per_atom": 9.0, "centre_eV": -4.52, "lower_mark_eV": -6.2, "upper_mark_eV": -1.3}}, "states_at_the_fermi_level_per_eV_per_atom": 1.11, "mean_states_per_eV_per_atom_in_ranges_from_the_fermi_level": {"−1.5 to 0 eV": 1.71, "−0.3 to 0 eV": 1.1, "0 to 0.3 eV": 1.1, "0 to 1.5 eV": 0.73}, "shares_at_the_fermi_level_percent": {"Ni 3d": 83, "Co 3d": 7, "Pt 5d": 2, "the rest": 8}, "states_at_the_fermi_level_per_eV_per_atom_of_its_element": {"Co 3d": 1.16, "Ni 3d": 1.06, "Pt 5d": 0.38}}, "structure": {"cell": {"a": 8.139, "b": 4.977, "c": 8.636}, "sites": [["Co", "2a", 0, 0, 0], ["Ni", "2b", 0.5, 0, 0.1667], ["Ni", "2b", 0.5, 0, 0.6676], ["Ni", "4c", 0.2503, 0, 0.8333], ["Ni", "4c", 0.256, 0, 0.3308], ["Ni", "4d", 0, 0.2496, 0.2485], ["Ni", "4e", 0.5, 0.2491, 0.9165], ["Ni", "8f", 0.2547, 0.2454, 0.0838], ["Pt", "2a", 0, 0, 0.4986]], "relaxed_in": "r²SCAN", "starting_structure": "a calculated one from the Alexandria database"}, "ground_state": {"method": "r²SCAN", "program": "our DFT code", "energy_above_hull_meV_per_atom": 29, "magnetic_order": "ferromagnetic"}, "notes_on_the_results": {"notes": ["Within 1.5 eV of the Fermi level the density of states, per eV and atom and averaged over about 0.1 eV, is highest (2.92) at −1.25 eV. Within 1.5 eV of the Fermi level it is lowest (0.30) at the upper end of that range."]}, "run_times": {"this_property": ["Our DFT code, r²SCAN single point with density of states (16 atoms, 320 k-points, 1,800-point k-mesh for the density of states, spin-polarised): 4.7 min on 16 vCPUs (AMD EPYC)."]}}